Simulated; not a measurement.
{"formula": "Ge", "space_group": "Fd-3m", "property": "point defect", "of": {"defect": "interstitial Mg"}, "method": {"name": "HSE06 supercell at one k-point, with the atoms relaxed from where r²SCAN left them after a search in PBEsol, and corrected for its size, with r²SCAN's changes of energy in a larger supercell of 128 atoms", "program": "VASP 6.6.1, with our DFT code for the band gap and the permittivities, and pydefect 0.10.1 for the correction", "known_error": "This sort of defect wasn't checked systematically, but donors' levels deeper than 0.1 eV were 0.3 eV from measured ones on average, and anion vacancies' 0.5 eV; those tests had no larger supercell and no relaxation in the hybrid. This method failed a later check on impurities in Ge, which was that check's only host with a gap under 1 eV. It missed 9 of 19 measured levels, and we allowed at most a fifth. With each missed one put at a band edge, it was off by 31% of the gap on average, and a guess of mid-gap by 24%. That leaves out 11 more, which it hadn't settled or hadn't been run for."}, "notes": ["A shallow level's depth isn't the hybrid's own, since the model takes its mass and permittivity from the study in r²SCAN."], "caution": "Some of these results are doubtful; see the notes after them.", "structure": {"origin_choice": 2, "cell": {"a": 5.673}, "sites": [["Ge", "8a", 0.125, 0.125, 0.125]], "relaxed_in": "r²SCAN", "starting_structure": "a measured one from the Crystallography Open Database"}, "values": {"host_band_gap_eV": 0.77, "stable_charges": [2, 1, 0], "further_charges_may_be_stable": true, "transition_levels": [{"charges": "+2/+1", "above_valence_band_eV": 0.77, "below_conduction_band_eV": 0.0, "kind": "shallow donor"}, {"charges": "+1/0", "above_valence_band_eV": 0.77, "below_conduction_band_eV": 0.0, "kind": "shallow donor"}]}, "ground_state": {"method": "r²SCAN", "program": "our DFT code", "energy_above_hull_meV_per_atom": 0, "magnetic_order": "none"}, "notes_on_the_results": {"notes": ["Charges from +2 to 0 were calculated, in a supercell of 54 atoms whose images lie 12.0 Å apart. There, at one mean-value k-point, away from Γ, VASP relaxed five defect structures with PBEsol, and then, with r²SCAN, the best at each charge that the defect held. A relaxation stops, often at its first step in the second functional, once it is predicted to gain under 4 meV more in the first or 8 meV in the second, and that gain is counted. One that runs out of steps may have up to 50 meV left. The size correction (after Kumagai and Oba) uses a static permittivity of 17.5. Across a direct gap of only 0.37 eV that permittivity may be too large, and so the correction too small.", "VASP then relaxed the perfect cell and two of the defect's structures in HSE06, on the same lattice. The perfect cell's atoms hardly moved. The valence-band top is the perfect cell's highest level, moved by r²SCAN's step from its k-point to the true top, and the gap of 0.8 eV is HSE06's by our DFT code.", "With r²SCAN, VASP also relaxed the states that are stable or nearly so in a larger supercell, of 128 atoms whose images lie 16.0 Å apart, and corrected them likewise. That changed their energies by −0.02 eV at +2. HSE06 wasn't run in that cell, and its energies at those charges are given the same changes.", "As the Fermi level rises through the gap, the defect's charge goes from +2 to +1, then 0. (+2/+1) is shallow: no deeper state of its electron was found, and a hydrogen-like model with a calculated band mass of 0.048 free-electron masses binds it by under 0.01 eV. (+1/0) is shallow: no deeper state of its electron was found, and a hydrogen-like model with a calculated band mass of 0.048 free-electron masses binds it by under 0.01 eV. No negative state was found to be stable in the gap.", "Counting from the valence-band top, the study from r²SCAN's energies, in the same gap, has (+2/+1) shallow, under 0.01 eV from the conduction-band bottom by a hydrogen-like model; (+1/0) shallow, under 0.01 eV from the conduction-band bottom by a hydrogen-like model.", "At a charge of +2, it has 10 Ge at 2.57 to 2.91 Å.", "The defect's own relaxation in HSE06 gained 0.00 eV at +2 and 0.01 eV at +1.", "No run was made at a negative charge, since the search stops where PBEsol shows no level of the defect's own for more electrons, so such a state isn't ruled out.", "Only its likeliest places were calculated, so a lower one may have been missed. With so narrow a gap in r²SCAN the bands are far from parabolic, so the band mass is rough, and so is a shallow level's depth. Only the nearest neighbours are listed, so longer bonds may be left out.", "The functionals r²SCAN, HSE06 and DD-RSH-CAM agree that this defect can turn positive (a donor level), and that it is stable at a charge of +2, +1 and 0. A level counts here however deep it is, and needn't dope the crystal. Further charges may be stable in each. Of the levels that can be compared, (+2/+1) differs most: r²SCAN and HSE06 make it shallow by the same hydrogen-like model, and differ by 1% of the gap. Levels that aren't settled in DD-RSH-CAM are left out of this comparison, and the functionals may differ more on those. These results aren't independent: each hybrid starts from r²SCAN's structures and spins and tries no other charge, and r²SCAN takes HSE06's band edges.", "Across a series of dopants between the atoms in this crystal, r²SCAN, HSE06 and DD-RSH-CAM mostly agree on the trend of the levels that all three give as values. Among 8 dopants, 22 pairs of those levels have the same charges and lie at least 5% of the gap apart in some functional, and all three put 20 of these pairs in the same order. That leaves out any level that one of them doesn't settle, on which they may agree less. On whether a dopant can turn positive, negative, both or neither anywhere in the gap, they agree for 12 of the 14 whose stable charges all three give.", "The remaining notes are on the crystal's structure and ground state.", "In r²SCAN, a gap as narrow as this crystal's is often half the real one, or less."]}, "run_times": {"this_property": ["Our DFT code, r²SCAN single point (2 atoms, 6×6×6 k-mesh): 4 s on 4 vCPUs (Intel Xeon).", "Our DFT code, HSE06 single point with band energies (2 atoms, 7×7×7 k-mesh, bands at 3 k-points): 10 s on 16 vCPUs (AMD EPYC).", "Our DFT code, r²SCAN single point with band energies (2 atoms, 7×7×7 k-mesh, bands at 4 k-points): 5 s on 4 vCPUs (Intel Xeon).", "Our DFT code, r²SCAN DFPT Γ-point phonons, permittivity and Born charges with their ground state (2 atoms, 9×9×9 k-mesh, further k-points of its own for the field's response): 20 s on 4 vCPUs (Intel Xeon).", "pydefect, finite-size charge corrections, 7 runs: 2 to 3 s each on 4 vCPUs (AMD EPYC), summing to 17 s.", "Its runs, timed or not, include those on the perfect crystal, and the semilocal search for the defect's structures."]}}